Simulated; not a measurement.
{"formula": "NaHCl2", "space_group": "R-3m", "property": "relaxed structure and formation energy", "method": {"name": "r²SCAN", "program": "dft", "known_error": "On oxides and halides in our tests, it missed measured formation enthalpies by 0.07 eV per atom and volumes by 1% on average. Its competing phases and elements may have used any of our builds. Put on one zero, their energies agreed within 0.13 meV per atom in nine of ten, but about one magnetic run in fifty ended in another state."}, "notes": ["A learned potential took the relaxation's first steps, and DFT finished it. No distortion of lower symmetry was looked for, except any that an order of spins or orbitals brings, so the crystal may be unstable against one.", "The hull is built from a list of measured and predicted phases of these elements, in the same method. Most of those were relaxed by a learned potential and then loosely by DFT, which in a few left the potential's cell as it was.", "The formation energy leaves out zero-point energy, which matters with so much hydrogen.", "The formation energy is relative to bcc Na, H₂ molecules and Cl₂ molecules.", "Our list of phases has no other structure of this formula, so none was compared.", "The gap of a halide in r²SCAN is typically 25 to 35% too narrow, by our tests."], "structure": {"cell": {"a": 4.22, "c": 17.721}, "sites": [["Na", "3a", 0, 0, 0], ["H", "3b", 0, 0, 0.5], ["Cl", "6c", 0, 0, 0.4125]], "relaxed_in": "r²SCAN", "before_relaxation": {"source": "a calculated one from the Alexandria database", "space_group": "R-3m", "cell": {"a": 4.309, "c": 17.729}, "sites": [["Na", "3a", 0, 0, 0], ["H", "3b", 0, 0, 0.5], ["Cl", "6c", 0, 0, 0.4122]]}}, "values": {"formation_energy_eV_per_atom": -1.314, "energy_above_hull_meV_per_atom": 28, "cohesive_energy_eV_per_atom": 2.82, "band_gap_eV": 6.24, "gap_is_direct": false, "least_direct_gap_eV": 6.27, "density_g_per_cm3": 1.73, "volume_Å3_per_atom": 22.78, "magnetic_order": "none", "dimensions_of_bonding": 3, "is_polar": false, "nearest_neighbours_Å": {"H–Cl": 1.55, "Na–Cl": 2.81}, "neighbours": {"Na": "6 Cl at 2.81 Å [NaCl₆ octahedron, angles 83 to 97°]", "H": "2 Cl at 1.55 Å (180° apart)", "Cl": "1 H at 1.55 Å and 3 Na at 2.81 Å"}, "lowest_mixture_of_other_formulas": [{"formula": "HCl", "space_group": "Cmc2_1", "share_of_atoms": 0.5, "formation_energy_eV_per_atom": -0.585, "structure_is_from": "the Materials Project"}, {"formula": "NaCl", "space_group": "Fm-3m", "share_of_atoms": 0.5, "formation_energy_eV_per_atom": -2.098, "structure_is_from": "the Materials Project"}], "energy_above_that_mixture_meV_per_atom": 28}, "notes_on_the_results": {"notes": ["Through its 6 Cl, Na shares edges with 6 Na.", "The relaxed crystal is itself among the listed phases, one from Alexandria.", "No moments survive from a start with parallel spins.", "The band gap is indirect, from a point near k = (0.09, 0.09, 0) to Γ. At their nearest, the two edges' k-points lie 0.26 Å⁻¹ apart. The least direct gap lies at Γ. Here k is in the reciprocal axes of the conventional cell."]}, "run_times": {"relaxation_and_ground_state": ["The learned potential PET-MAD, first guess at the structure, which DFT may not use (4 atoms): 11 s on 4 vCPUs (AMD EPYC).", "r²SCAN single point, 2 runs (4 atoms): 7 s (108 k-points, spin-polarised) and 7 s (500 k-points) on 4 vCPUs (Intel Xeon).", "r²SCAN relaxation (4 atoms, 108 k-points, 4 steps): 6 s on 4 vCPUs (Intel Xeon).", "r²SCAN single point with band energies, 3 runs (4 atoms, 108 k-points): from 4 s (bands at 19 k-points) to 7 s (bands at 91 k-points) on 4 vCPUs (Intel Xeon), summing to 17 s.", "Together these used 3.2 vCPU-minutes."]}}